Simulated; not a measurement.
{"formula": "YZrCu4", "space_group": "Pmmm", "property": "relaxed structure and formation energy", "method": {"name": "r²SCAN", "program": "dft", "known_error": "On alloys and other crystals with few anions or none in our tests, it missed measured formation enthalpies by 0.05 eV per atom and volumes by 1.5% on average. Its competing phases and elements may have used any of our builds. Put on one zero, their energies agreed within 0.13 meV per atom in nine of ten, but about one magnetic run in fifty ended in another state."}, "notes": ["A learned potential took the relaxation's first steps, and DFT finished it. No distortion of lower symmetry was looked for, except any that an order of spins or orbitals brings, so the crystal may be unstable against one.", "The hull is built from a list of measured and predicted phases of these elements, in the same method. Most of those were relaxed by a learned potential and then loosely by DFT, which in a few left the potential's cell as it was.", "In our tests the cohesive energies of 22 transition metals missed by 0.4 eV per atom on average, and a compound carries its elements' errors in proportion.", "The states at the Fermi level are averaged over about 0.1 eV.", "A label such as Cu1 counts that element's sites, in the structure's order.", "The formation energy is relative to hcp Y (ferromagnetic in r²SCAN, unlike the real metal; the moments lower that metal by about 40 meV per Y atom), ω-Zr (lower in r²SCAN than its usual form) and fcc Cu.", "Our list of phases has no other structure of this formula, so none was compared."], "values": {"formation_energy_eV_per_atom": -0.147, "energy_above_hull_meV_per_atom": 66, "cohesive_energy_eV_per_atom": 4.38, "band_gap_eV": 0.0, "states_at_fermi_level_per_eV_per_atom": 0.65, "unenhanced_sommerfeld_coefficient_mJ_per_K2_per_mol_of_atoms": 1.52, "density_g_per_cm3": 7.27, "volume_Å3_per_atom": 16.54, "magnetic_order": "none", "dimensions_of_bonding": 3, "is_polar": false, "nearest_neighbours_Å": {"Cu–Cu": 2.37, "Zr–Cu": 2.88, "Y–Cu": 2.94}, "neighbours": {"Y": "12 Cu (8 at 2.94 and 4 at 2.95 Å) and 2 Y at 3.21 Å", "Zr": "12 Cu (4 at 2.88 and 8 at 2.90 Å) and 2 Zr at 3.21 Å", "Cu1": "3 Cu (1 at 2.37 and 2 at 2.43 Å), 4 Zr at 2.90 Å and 2 Y at 2.95 Å", "Cu2": "3 Cu (2 at 2.43 and 1 at 2.54 Å), 2 Zr at 2.88 Å and 4 Y at 2.94 Å"}, "lowest_mixture_of_other_formulas": [{"formula": "YCu2", "space_group": "Imma", "share_of_atoms": 0.5, "formation_energy_eV_per_atom": -0.244, "structure_is_from": "the Materials Project"}, {"formula": "Zr3Cu8", "space_group": "Pnma", "share_of_atoms": 0.282, "formation_energy_eV_per_atom": -0.181, "structure_is_from": "the Materials Project"}, {"formula": "Zr7Cu10", "space_group": "Cmce", "share_of_atoms": 0.218, "formation_energy_eV_per_atom": -0.183, "structure_is_from": "the Materials Project"}], "energy_above_that_mixture_meV_per_atom": 66}, "structure": {"cell": {"a": 3.207, "b": 4.224, "c": 7.325}, "sites": [["Y", "1a", 0, 0, 0], ["Zr", "1g", 0, 0.5, 0.5], ["Cu", "2s", 0.5, 0, 0.3385], ["Cu", "2t", 0.5, 0.5, 0.1732]], "relaxed_in": "r²SCAN", "before_relaxation": {"source": "a calculated one from the Alexandria database", "space_group": "Pmmm", "cell": {"a": 3.194, "b": 4.276, "c": 7.425}, "sites": [["Y", "1a", 0, 0, 0], ["Zr", "1g", 0, 0.5, 0.5], ["Cu", "2s", 0.5, 0, 0.3383], ["Cu", "2t", 0.5, 0.5, 0.1725]]}}, "notes_on_the_results": {"notes": ["No lower state came from starting with parallel or opposed spins."]}, "run_times": {"relaxation_and_ground_state": ["The learned potential PET-MAD, first guess at the structure, which DFT may not use (6 atoms): 12 s on 4 vCPUs (AMD EPYC).", "r²SCAN single point, 14 runs: from 8 s (6 atoms, 336 k-points, spin-polarised, light settings) to 44 s (12 atoms, 168 k-points, spin-polarised, light settings) on 4 vCPUs (AMD EPYC), summing to 4.4 min.", "r²SCAN relaxation (6 atoms, 378 k-points, 5 steps): 20 s on 4 vCPUs (AMD EPYC).", "r²SCAN relaxation (6 atoms, 880 k-points, 4 steps): 12 s on 16 vCPUs (AMD EPYC).", "r²SCAN single point with band energies (6 atoms, 432 k-points, bands at 347 k-points): 7 s on 16 vCPUs (AMD EPYC).", "Together these used 25 vCPU-minutes."]}}